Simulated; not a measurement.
{"formula": "CaRuO3", "space_group": "R-3c", "property": "Mössbauer parameters", "of": {"nucleus": "99Ru"}, "method": {"name": "r²SCAN", "program": "dft", "known_error": "In our tests its isomer shifts missed 11 measured ones by 0.06 mm/s on average, of a range of 1.9."}, "notes": ["The parameters are for atoms at rest. Velocities are for the γ ray of 89.4 keV. The coupling is eQVzz, for the excited level's tabulated quadrupole moment Q of +231 mb (Stone, IAEA, INDC(NDS)-0833, 2021).", "The hyperfine field rests on the calculated magnetic order, leaves out its orbital and dipolar parts, which can be as large, and isn't given as a value. In our tests on two oxides, with parallel spins, it was 0.9 and 2.9 times the measured one.", "The isomer shift is against Ru metal, from the density at the nucleus by a straight line that is fitted to the measured shifts of 11 sites. Four of those are complex ions, which we calculated in salts of our own choice. We haven't compared this nucleus's calculated couplings with measured ones.", "The gradients are those of the magnetic state, whose order, uneven filling of the orbitals or slight distortion can give a site a gradient or an asymmetry that the structure's symmetry forbids.", "The gradient at Ru depends on how its open d shell is filled, which spin–orbit coupling, left out here, can change. In our tests on four salts of Fe with nearly degenerate d orbitals, the splittings were mostly 1.6 to 3 times too large.", "The remaining notes are on the crystal's structure and ground state.", "Without a U, r²SCAN can turn an insulating oxide or halide with moments into a metal.", "r²SCAN can give a metal moments that are too large, or that the real one lacks, and can choose the wrong order."], "caution": "The crystal's structure or ground state is in some doubt; see the notes after the results.", "values": {"sites": {"Ru": {"isomer_shift_mm_per_s": -0.29, "quadrupole_coupling_mm_per_s": -0.09, "Vzz_1e21_V_per_m2": -1.18, "asymmetry": 0, "Vzz_axis": "along c", "contact_hyperfine_field_T": null}}}, "structure": {"cell": {"a": 5.515, "c": 13.002}, "sites": [["Ca", "6a", 0, 0, 0.25], ["Ru", "6b", 0, 0, 0], ["O", "18e", 0.4154, 0, 0.25]], "relaxed_in": "r²SCAN", "starting_structure": "a calculated one from the Open Quantum Materials Database"}, "ground_state": {"method": "r²SCAN", "program": "dft", "energy_above_hull_meV_per_atom": 30, "magnetic_order": "ferromagnetic"}, "notes_on_the_results": {"notes": ["At Ru the calculation gives a contact hyperfine field of −29.2 T, counted as positive along the crystal's net spin moment.", "By Löwdin's projections, Ru's d orbitals hold 6.25 electrons, and dxy + dx²−y² − (dxz + dyz)/2 − dz² is −0.12, with z along the axis of Vzz. These counts move charge from anions to cations, so they compare only between sites with like neighbours, and to about 0.03 electron. A positive imbalance makes Vzz more positive, but uneven p orbitals, which aren't counted, often outweigh it.", "The remaining notes are on the crystal's structure and ground state.", "The crystal lies 30 meV per atom above another structure of this formula, a measured one (COD 1533864) in space group Pnma.", "The Ru ions lie on a symmetry axis and, by a rough count from the net moment, may have their d level partly filled, and no run started from a Jahn–Teller distortion that alternates from ion to ion. So r²SCAN could have missed a gap that needs such a distortion, or an order of the orbitals or charges.", "The ground state leaves out spin–orbit coupling, which is strong on Ru, and can change or remove the moments, and with them the order and any gap."]}, "run_times": {"this_property": ["r²SCAN single point with electric field gradients, 2 runs (10 atoms, spin-polarised): 23 s (12×12×12 k-mesh) and 51 s (15×15×15 k-mesh) on 16 vCPUs (AMD EPYC).", "r²SCAN single point (10 atoms, 1,024 k-points, spin-polarised): 20 s on 16 vCPUs (AMD EPYC).", "Together these used 25 vCPU-minutes."]}}